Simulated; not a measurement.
{"material": "amorphous B₀.₈Dy₀.₂O₁.₅ on 4H-SiC", "family": "amorphous insulators on GaN and silicon carbide", "design": {"channel": "4H-SiC", "host": "B", "guest": "Dy", "share": 0.2, "nitrogen": 0}, "what": "one periodic stack of amorphous B₀.₈Dy₀.₂O₁.₅ and 4H-SiC(0001), with two interfaces", "formula": "Dy9B37C120H24O81Si120", "method": "Quenched from the melt with the learned potential PET-MAD, and partly relaxed in r²SCAN (our DFT code) with the channel's inner planes held. The barriers use this stack's line-up, HSE06 edges for the channel, and dielectric-dependent PBE0 edges for the vibrating glass. The channel is two mirrored halves, whose backs are capped with hydrogen and face each other across a gap.", "check_against_measurements": {"summary": "Barriers for holes were compared with 18 photoemission values from three groups, mostly of simple oxides on GaN. A change of insulator within one group's values was 0.63 eV off, against 1.03 eV for predicting no change, but among the metal oxides alone it was hardly better than predicting no change. Barriers for electrons failed the same check (1.6 eV off, no better than no change), and oxynitrides, the interface's own dipole and the other properties are unchecked.", "properties": {"barrier for holes": {"bar": "missed, with an error in a change of 0.63 eV, where 0.5 was allowed and predicting no change gives 1.03", "least_change_taken_as_resolved": "0.65 eV"}}, "failed": {"barrier for electrons": "an error in a change of 1.63 eV, against a bar of 0.50 and 1.60 for predicting no change"}}, "known_limit": "Against 12 measured cases on GaN and SiC, ten of this method's conduction edges were within about 0.8 eV, as often high as low. MgO's was about 3 eV too low, and that of an oxide of Al and Ti 1.5 eV too high. So a change in the barrier for electrons between insulators was no better than predicting none. Where our DFT code holds a lanthanide's 4f shell in the core, it uses pslibrary's PAW files with an added f projector. That projector was set by agreement with VASP, so a repeat in VASP isn't wholly independent.", "caveats": ["The learned potential treated Dy as Y. DFT has Dy with its 4f shell in the core, so the edges leave out any 4f levels.", "By our own rule, a cell is partly crystallised if its cations' strongest Bragg peak is over half a perfect crystal's. Glassy ones have 0.15 to 0.4 of it, and some lie between.", "The hybrid's gaps of these glasses can miss those of real films by about 2 eV either way. Silica's is 9.9 eV against a measured 8.9 (Afanas'ev and Stesmans, 2000), and MgO's barriers on GaN are 2.3 eV for holes and 0.1 for electrons, against a measured 1.2 and 2.8 (Supardan and colleagues, 2019)."], "quench_ps": 13.8, "partly_crystallised": false, "strongest_bragg_peak_of_the_cations": 0.196, "barriers_ev": {"electrons": 2.621, "holes": 2.757}, "r2scan_gap_at_one_k_point_ev": 2.862, "largest_force_left_ev_angstrom": 0.121, "structure_from_learned_potential": {"lattice_angstrom": [[9.228, 5.328, 0.0], [-9.228, 5.328, 0.0], [0.0, 0.0, 46.641]], "sites_fractional": [["Si", 0.9934, 0.4955, 0.5906], ["Si", 0.1628, 0.834, 0.588], ["Si", 0.9992, 0.0045, 0.5857], ["Si", 0.1717, 0.3406, 0.5872], ["Si", 0.3358, 0.677, 0.588], ["Si", 0.329, 0.1637, 0.5862], ["Si", 0.4915, 0.4984, 0.5873], ["Si", 0.6674, 0.8319, 0.5862], ["Si", 0.4989, 0.9988, 0.586], ["Si", 0.6622, 0.3361, 0.5891], ["Si", 0.8287, 0.6714, 0.5884], ["Si", 0.8388, 0.1671, 0.5865], ["C", 0.1631, 0.6661, 0.5757], ["C", 0.3317, 0.9988, 0.5734], ["C", 0.1664, 0.1707, 0.5734], ["C", 0.3327, 0.5078, 0.5737], ["C", 0.5029, 0.8356, 0.5731], ["C", 0.4965, 0.3333, 0.5743], ["C", 0.6613, 0.6631, 0.5738], ["C", 0.8313, 0.9992, 0.5726], ["C", 0.6689, 0.1703, 0.5759], ["C", 0.83, 0.5031, 0.5759], ["C", 0.9977, 0.8356, 0.5743], ["C", 0.002, 0.3351, 0.5742], ["Si", 0.1656, 0.6659, 0.5345], ["Si", 0.3326, 0.9993, 0.5333], ["Si", 0.1665, 0.1676, 0.5332], ["Si", 0.3331, 0.5019, 0.5334], ["Si", 0.5004, 0.8332, 0.5331], ["Si", 0.4998, 0.3336, 0.5337], ["Si", 0.6654, 0.6654, 0.5334], ["Si", 0.8328, 0.9998, 0.5328], ["Si", 0.6674, 0.1678, 0.5341], ["Si", 0.8328, 0.5007, 0.5346], ["Si", 0.9995, 0.8333, 0.5337], ["Si", 0.0008, 0.3341, 0.5338], ["C", 0.1667, 0.5, 0.5202], ["C", 0.3333, 0.8333, 0.5202], ["C", 0.1667, 1.0, 0.5202], ["C", 0.3333, 0.3333, 0.5202], ["C", 0.5, 0.6667, 0.5202], ["C", 0.5, 0.1667, 0.5202], ["C", 0.6667, 0.5, 0.5202], ["C", 0.8333, 0.8333, 0.5202], ["C", 0.6667, 1.0, 0.5202], ["C", 0.8333, 0.3333, 0.5202], ["C", 0.0, 0.6667, 0.5202], ["C", 0.0, 0.1667, 0.5202], ["Si", 0.1667, 0.5, 0.4796], ["Si", 0.3333, 0.8333, 0.4796], ["Si", 0.1667, 1.0, 0.4796], ["Si", 0.3333, 0.3333, 0.4796], ["Si", 0.5, 0.6667, 0.4796], ["Si", 0.5, 0.1667, 0.4796], ["Si", 0.6667, 0.5, 0.4796], ["Si", 0.8333, 0.8333, 0.4796], ["Si", 0.6667, 1.0, 0.4796], ["Si", 0.8333, 0.3333, 0.4796], ["Si", 0.0, 0.6667, 0.4796], ["Si", 0.0, 0.1667, 0.4796], ["C", 0.1667, 0.6667, 0.4661], ["C", 0.3333, 0.0, 0.4661], ["C", 0.1667, 0.1667, 0.4661], ["C", 0.3333, 0.5, 0.4661], ["C", 0.5, 0.8333, 0.4661], ["C", 0.5, 0.3333, 0.4661], ["C", 0.6667, 0.6667, 0.4661], ["C", 0.8333, 0.0, 0.4661], ["C", 0.6667, 0.1667, 0.4661], ["C", 0.8333, 0.5, 0.4661], ["C", 0.0, 0.8333, 0.4661], ["C", 0.0, 0.3333, 0.4661], ["Si", 0.1667, 0.6667, 0.4256], ["Si", 0.3333, 0.0, 0.4256], ["Si", 0.1667, 0.1667, 0.4256], ["Si", 0.3333, 0.5, 0.4256], ["Si", 0.5, 0.8333, 0.4256], ["Si", 0.5, 0.3333, 0.4256], ["Si", 0.6667, 0.6667, 0.4256], ["Si", 0.8333, 0.0, 0.4256], ["Si", 0.6667, 0.1667, 0.4256], ["Si", 0.8333, 0.5, 0.4256], ["Si", 0.0, 0.8333, 0.4256], ["Si", 0.0, 0.3333, 0.4256], ["C", 1.0, 0.5, 0.4122], ["C", 0.1667, 0.8333, 0.4122], ["C", 0.0, 0.0, 0.4122], ["C", 0.1667, 0.3333, 0.4122], ["C", 0.3333, 0.6667, 0.4122], ["C", 0.3333, 0.1667, 0.4122], ["C", 0.5, 0.5, 0.4122], ["C", 0.6667, 0.8333, 0.4122], ["C", 0.5, 1.0, 0.4122], ["C", 0.6667, 0.3333, 0.4122], ["C", 0.8333, 0.6667, 0.4122], ["C", 0.8333, 0.1667, 0.4122], ["Si", 1.0, 0.5, 0.3716], ["Si", 0.1667, 0.8333, 0.3716], ["Si", 0.0, 0.0, 0.3716], ["Si", 0.1667, 0.3333, 0.3716], ["Si", 0.3333, 0.6667, 0.3716], ["Si", 0.3333, 0.1667, 0.3716], ["Si", 0.5, 0.5, 0.3716], ["Si", 0.6667, 0.8333, 0.3716], ["Si", 0.5, 1.0, 0.3716], ["Si", 0.6667, 0.3333, 0.3716], ["Si", 0.8333, 0.6667, 0.3716], ["Si", 0.8333, 0.1667, 0.3716], ["C", 0.1667, 0.6667, 0.3581], ["C", 0.3333, 0.0, 0.3581], ["C", 0.1667, 0.1667, 0.3581], ["C", 0.3333, 0.5, 0.3581], ["C", 0.5, 0.8333, 0.3581], ["C", 0.5, 0.3333, 0.3581], ["C", 0.6667, 0.6667, 0.3581], ["C", 0.8333, 0.0, 0.3581], ["C", 0.6667, 0.1667, 0.3581], ["C", 0.8333, 0.5, 0.3581], ["C", 0.0, 0.8333, 0.3581], ["C", 0.0, 0.3333, 0.3581], ["H", 0.1667, 0.6667, 0.3352], ["H", 0.3333, 0.0, 0.3352], ["H", 0.1667, 0.1667, 0.3352], ["H", 0.3333, 0.5, 0.3352], ["H", 0.5, 0.8333, 0.3352], ["H", 0.5, 0.3333, 0.3352], ["H", 0.6667, 0.6667, 0.3352], ["H", 0.8333, 0.0, 0.3352], ["H", 0.6667, 0.1667, 0.3352], ["H", 0.8333, 0.5, 0.3352], ["H", 0.0, 0.8333, 0.3352], ["H", 0.0, 0.3333, 0.3352], ["Si", 0.0034, 0.4988, 0.9996], ["Si", 0.1632, 0.8372, 0.9998], ["Si", 0.0028, 0.9973, 0.9989], ["Si", 0.1633, 0.3365, 0.9999], ["Si", 0.3375, 0.6685, 0.0002], ["Si", 0.3381, 0.1738, 0.9981], ["Si", 0.5009, 0.5083, 0.0011], ["Si", 0.6634, 0.8301, 0.9997], ["Si", 0.4969, 0.9974, 0.0012], ["Si", 0.6721, 0.3334, 0.0002], ["Si", 0.8304, 0.6654, 0.9991], ["Si", 0.8304, 0.1686, 0.9998], ["C", 0.1691, 0.6705, 0.0119], ["C", 0.3326, 0.0035, 0.0128], ["C", 0.1682, 0.1691, 0.0118], ["C", 0.3307, 0.5001, 0.0144], ["C", 0.5003, 0.8347, 0.0144], ["C", 0.5047, 0.3385, 0.0118], ["C", 0.6681, 0.6691, 0.0148], ["C", 0.8344, 0.0007, 0.0109], ["C", 0.6634, 0.164, 0.014], ["C", 0.8368, 0.5006, 0.0129], ["C", 0.9977, 0.8321, 0.0139], ["C", 0.9969, 0.3317, 0.0143], ["Si", 0.1671, 0.6674, 0.0534], ["Si", 0.333, 0.0008, 0.0537], ["Si", 0.1671, 0.1671, 0.0532], ["Si", 0.3327, 0.5001, 0.0543], ["Si", 0.5001, 0.8334, 0.0543], ["Si", 0.5008, 0.3343, 0.0534], ["Si", 0.6672, 0.6673, 0.0543], ["Si", 0.8337, 0.9999, 0.0531], ["Si", 0.6661, 0.1661, 0.0543], ["Si", 0.8341, 0.5003, 0.0536], ["Si", 0.9992, 0.8329, 0.054], ["Si", 0.9993, 0.3329, 0.0542], ["C", 0.1667, 0.5, 0.0674], ["C", 0.3333, 0.8333, 0.0674], ["C", 0.1667, 1.0, 0.0674], ["C", 0.3333, 0.3333, 0.0674], ["C", 0.5, 0.6667, 0.0674], ["C", 0.5, 0.1667, 0.0674], ["C", 0.6667, 0.5, 0.0674], ["C", 0.8333, 0.8333, 0.0674], ["C", 0.6667, 1.0, 0.0674], ["C", 0.8333, 0.3333, 0.0674], ["C", 0.0, 0.6667, 0.0674], ["C", 0.0, 0.1667, 0.0674], ["Si", 0.1667, 0.5, 0.108], ["Si", 0.3333, 0.8333, 0.108], ["Si", 0.1667, 1.0, 0.108], ["Si", 0.3333, 0.3333, 0.108], ["Si", 0.5, 0.6667, 0.108], ["Si", 0.5, 0.1667, 0.108], ["Si", 0.6667, 0.5, 0.108], ["Si", 0.8333, 0.8333, 0.108], ["Si", 0.6667, 1.0, 0.108], ["Si", 0.8333, 0.3333, 0.108], ["Si", 0.0, 0.6667, 0.108], ["Si", 0.0, 0.1667, 0.108], ["C", 0.1667, 0.6667, 0.1215], ["C", 0.3333, 0.0, 0.1215], ["C", 0.1667, 0.1667, 0.1215], ["C", 0.3333, 0.5, 0.1215], ["C", 0.5, 0.8333, 0.1215], ["C", 0.5, 0.3333, 0.1215], ["C", 0.6667, 0.6667, 0.1215], ["C", 0.8333, 0.0, 0.1215], ["C", 0.6667, 0.1667, 0.1215], ["C", 0.8333, 0.5, 0.1215], ["C", 0.0, 0.8333, 0.1215], ["C", 0.0, 0.3333, 0.1215], ["Si", 0.1667, 0.6667, 0.162], ["Si", 0.3333, 0.0, 0.162], ["Si", 0.1667, 0.1667, 0.162], ["Si", 0.3333, 0.5, 0.162], ["Si", 0.5, 0.8333, 0.162], ["Si", 0.5, 0.3333, 0.162], ["Si", 0.6667, 0.6667, 0.162], ["Si", 0.8333, 0.0, 0.162], ["Si", 0.6667, 0.1667, 0.162], ["Si", 0.8333, 0.5, 0.162], ["Si", 0.0, 0.8333, 0.162], ["Si", 0.0, 0.3333, 0.162], ["C", 1.0, 0.5, 0.1753], ["C", 0.1667, 0.8333, 0.1753], ["C", 0.0, 0.0, 0.1753], ["C", 0.1667, 0.3333, 0.1753], ["C", 0.3333, 0.6667, 0.1753], ["C", 0.3333, 0.1667, 0.1753], ["C", 0.5, 0.5, 0.1753], ["C", 0.6667, 0.8333, 0.1753], ["C", 0.5, 1.0, 0.1753], ["C", 0.6667, 0.3333, 0.1753], ["C", 0.8333, 0.6667, 0.1753], ["C", 0.8333, 0.1667, 0.1753], ["Si", 1.0, 0.5, 0.2159], ["Si", 0.1667, 0.8333, 0.2159], ["Si", 0.0, 0.0, 0.2159], ["Si", 0.1667, 0.3333, 0.2159], ["Si", 0.3333, 0.6667, 0.2159], ["Si", 0.3333, 0.1667, 0.2159], ["Si", 0.5, 0.5, 0.2159], ["Si", 0.6667, 0.8333, 0.2159], ["Si", 0.5, 1.0, 0.2159], ["Si", 0.6667, 0.3333, 0.2159], ["Si", 0.8333, 0.6667, 0.2159], ["Si", 0.8333, 0.1667, 0.2159], ["C", 0.1667, 0.6667, 0.2295], ["C", 0.3333, 0.0, 0.2295], ["C", 0.1667, 0.1667, 0.2295], ["C", 0.3333, 0.5, 0.2295], ["C", 0.5, 0.8333, 0.2295], ["C", 0.5, 0.3333, 0.2295], ["C", 0.6667, 0.6667, 0.2295], ["C", 0.8333, 0.0, 0.2295], ["C", 0.6667, 0.1667, 0.2295], ["C", 0.8333, 0.5, 0.2295], ["C", 0.0, 0.8333, 0.2295], ["C", 0.0, 0.3333, 0.2295], ["H", 0.1667, 0.6667, 0.2524], ["H", 0.3333, 0.0, 0.2524], ["H", 0.1667, 0.1667, 0.2524], ["H", 0.3333, 0.5, 0.2524], ["H", 0.5, 0.8333, 0.2524], ["H", 0.5, 0.3333, 0.2524], ["H", 0.6667, 0.6667, 0.2524], ["H", 0.8333, 0.0, 0.2524], ["H", 0.6667, 0.1667, 0.2524], ["H", 0.8333, 0.5, 0.2524], ["H", 0.0, 0.8333, 0.2524], ["H", 0.0, 0.3333, 0.2524], ["O", 0.1541, 0.8358, 0.6223], ["O", 0.6436, 0.4724, 0.6639], ["O", 0.099, 0.3325, 0.7577], ["O", 0.8544, 0.2193, 0.8605], ["O", 0.6858, 0.2928, 0.8747], ["Dy", 0.2158, 0.7221, 0.7991], ["B", 0.5641, 0.9517, 0.8317], ["B", 0.3961, 0.4025, 0.8621], ["O", 0.3352, 0.4709, 0.6653], ["O", 0.6617, 0.1056, 0.6695], ["O", 0.9588, 0.0669, 0.8764], ["O", 0.5054, 0.6631, 0.9249], ["B", 0.1543, 0.0083, 0.7954], ["B", 0.4087, 0.2228, 0.9359], ["O", 0.2054, 0.5021, 0.7891], ["Dy", 0.8221, 0.5698, 0.822], ["O", 0.769, 0.3277, 0.827], ["B", 0.2406, 0.4502, 0.7617], ["O", 0.6596, 0.5432, 0.7942], ["O", 0.7878, 0.811, 0.6652], ["O", 0.0681, 0.7383, 0.8354], ["O", 0.3775, 0.5027, 0.871], ["O", 0.4622, 0.4855, 0.6224], ["Dy", 0.6609, 0.5785, 0.9309], ["O", 0.8149, 0.9534, 0.7073], ["O", 0.1232, 0.0565, 0.7704], ["O", 0.3686, 0.1105, 0.9162], ["O", 0.3445, 0.1794, 0.9632], ["O", 0.1127, 0.9426, 0.9209], ["O", 0.4998, 0.5413, 0.9671], ["B", 0.9989, 0.6326, 0.7586], ["B", 0.867, 0.5886, 0.8904], ["B", 0.3311, 0.4371, 0.6369], ["B", 0.6621, 0.653, 0.7801], ["O", 0.281, 0.5986, 0.6987], ["B", 0.8367, 0.9425, 0.6791], ["O", 0.9658, 0.5933, 0.787], ["O", 0.8188, 0.6583, 0.965], ["B", 0.6873, 0.9355, 0.719], ["O", 0.6901, 0.6689, 0.7506], ["O", 0.1265, 0.4601, 0.9224], ["B", 0.429, 0.8491, 0.6362], ["O", 0.6889, 0.3188, 0.9652], ["B", 0.4295, 0.9112, 0.9425], ["Dy", 0.308, 0.6215, 0.901], ["O", 0.9084, 0.0708, 0.6638], ["B", 0.9221, 0.0799, 0.6349], ["O", 0.8504, 0.7046, 0.8912], ["B", 0.5699, 0.1762, 0.7771], ["O", 0.2012, 0.6532, 0.8624], ["O", 0.7207, 0.2308, 0.7794], ["B", 0.9012, 0.1379, 0.8687], ["B", 0.2181, 0.4843, 0.6804], ["O", 0.2008, 0.3581, 0.6224], ["B", 0.1001, 0.4329, 0.9502], ["O", 0.4385, 0.8677, 0.6653], ["B", 0.2402, 0.0089, 0.9049], ["Dy", 0.4828, 0.591, 0.7098], ["O", 0.9449, 0.563, 0.8698], ["B", 0.5369, 0.004, 0.6787], ["O", 0.4575, 0.2348, 0.6609], ["O", 0.1538, 0.0342, 0.8233], ["O", 0.4755, 0.0058, 0.7058], ["O", 0.4895, 0.9905, 0.9648], ["B", 0.0823, 0.6563, 0.8571], ["O", 0.9536, 0.3224, 0.8006], ["O", 0.3598, 0.7132, 0.6233], ["B", 0.764, 0.7768, 0.6365], ["B", 0.174, 0.9731, 0.7558], ["O", 0.9889, 0.0174, 0.6209], ["B", 0.565, 0.0637, 0.7299], ["O", 0.8073, 0.787, 0.8314], ["O", 0.6871, 0.0528, 0.7319], ["O", 0.8989, 0.6368, 0.7403], ["O", 0.6418, 0.3284, 0.6242], ["O", 0.8646, 0.1564, 0.6216], ["B", 0.7343, 0.3306, 0.9019], ["O", 0.6437, 0.7593, 0.7933], ["O", 0.02, 0.9833, 0.9639], ["B", 0.768, 0.6215, 0.7349], ["O", 0.6683, 0.9101, 0.8329], ["B", 0.7248, 0.2281, 0.8523], ["O", 0.228, 0.978, 0.8764], ["O", 0.6318, 0.8054, 0.9654], ["O", 0.7887, 0.4761, 0.9096], ["O", 0.8134, 0.4343, 0.6905], ["O", 0.9675, 0.4646, 0.6238], ["B", 0.7283, 0.4884, 0.6878], ["B", 0.4979, 0.6764, 0.9549], ["Dy", 0.8731, 0.3163, 0.6614], ["O", 0.418, 0.305, 0.8525], ["O", 0.0824, 0.3869, 0.6767], ["O", 0.7398, 0.239, 0.9215], ["O", 0.0203, 0.4863, 0.9649], ["B", 0.7507, 0.2502, 0.9509], ["O", 0.6971, 0.5634, 0.7093], ["B", 0.0964, 0.9283, 0.9503], ["O", 0.3654, 0.6749, 0.9654], ["Dy", 0.3887, 0.0953, 0.8383], ["O", 0.2033, 0.9159, 0.7834], ["O", 0.5148, 0.1172, 0.7504], ["Dy", 0.2408, 0.7912, 0.7071], ["B", 0.1646, 0.8574, 0.6517], ["O", 0.6839, 0.8272, 0.6216], ["O", 0.5017, 0.355, 0.9274], ["O", 0.5635, 0.8095, 0.7166], ["B", 0.0683, 0.3754, 0.7831], ["O", 0.1573, 0.8575, 0.9646], ["O", 0.4854, 0.9757, 0.6207], ["B", 0.3414, 0.1233, 0.6474], ["O", 0.3103, 0.1486, 0.6205], ["O", 0.1366, 0.6742, 0.7504], ["B", 0.7053, 0.8154, 0.8195], ["O", 0.2571, 0.9991, 0.6618], ["Dy", 0.0025, 0.8987, 0.8611], ["B", 0.5786, 0.3463, 0.6487], ["O", 0.1509, 0.353, 0.9653], ["O", 0.3629, 0.4991, 0.7487], ["O", 0.8163, 0.6973, 0.6231], ["O", 0.3807, 0.8494, 0.9191], ["O", 0.4277, 0.8824, 0.821], ["O", 0.1076, 0.7517, 0.6707], ["O", 0.6019, 0.0859, 0.8451], ["B", 0.8116, 0.29, 0.8014], ["O", 0.8146, 0.1824, 0.9647], ["O", 0.1876, 0.9415, 0.73], ["O", 0.4859, 0.1766, 0.7979]]}, "structure_after_r2scan": {"lattice_angstrom": [[9.228, 5.328, 0.0], [-9.228, 5.328, 0.0], [0.0, 0.0, 46.641]], "sites_fractional": [["Si", 0.9923, 0.4922, 0.5907], ["Si", 0.1623, 0.8313, 0.5888], ["Si", 0.9996, 0.0028, 0.5855], ["Si", 0.1705, 0.338, 0.5867], ["Si", 0.3356, 0.6745, 0.588], ["Si", 0.3289, 0.1617, 0.5866], ["Si", 0.4913, 0.4962, 0.5872], ["Si", 0.6676, 0.8303, 0.5864], ["Si", 0.4982, 0.9964, 0.587], ["Si", 0.6627, 0.337, 0.5901], ["Si", 0.829, 0.6693, 0.5882], ["Si", 0.8383, 0.1653, 0.5865], ["C", 0.1626, 0.664, 0.5761], ["C", 0.3314, 0.9967, 0.574], ["C", 0.167, 0.1688, 0.5734], ["C", 0.3326, 0.506, 0.5737], ["C", 0.5031, 0.8345, 0.5734], ["C", 0.4966, 0.3313, 0.5747], ["C", 0.661, 0.6615, 0.5738], ["C", 0.8311, 0.9978, 0.5726], ["C", 0.6678, 0.1693, 0.5769], ["C", 0.8301, 0.5015, 0.576], ["C", 0.9982, 0.8339, 0.5745], ["C", 0.0013, 0.333, 0.574], ["Si", 0.1655, 0.6655, 0.5347], ["Si", 0.3326, 0.9988, 0.5336], ["Si", 0.1666, 0.1672, 0.5332], ["Si", 0.3332, 0.5017, 0.5334], ["Si", 0.5005, 0.8331, 0.5333], ["Si", 0.5, 0.3332, 0.5339], ["Si", 0.6652, 0.6651, 0.5335], ["Si", 0.8327, 0.9995, 0.5329], ["Si", 0.667, 0.1677, 0.5344], ["Si", 0.8326, 0.5004, 0.5346], ["Si", 0.9997, 0.833, 0.5338], ["Si", 0.0007, 0.3337, 0.5337], ["C", 0.1667, 0.5, 0.5202], ["C", 0.3333, 0.8333, 0.5202], ["C", 0.1667, 1.0, 0.5202], ["C", 0.3333, 0.3333, 0.5202], ["C", 0.5, 0.6667, 0.5202], ["C", 0.5, 0.1667, 0.5202], ["C", 0.6667, 0.5, 0.5202], ["C", 0.8333, 0.8333, 0.5202], ["C", 0.6667, 1.0, 0.5202], ["C", 0.8333, 0.3333, 0.5202], ["C", 0.0, 0.6667, 0.5202], ["C", 0.0, 0.1667, 0.5202], ["Si", 0.1667, 0.5, 0.4796], ["Si", 0.3333, 0.8333, 0.4796], ["Si", 0.1667, 1.0, 0.4796], ["Si", 0.3333, 0.3333, 0.4796], ["Si", 0.5, 0.6667, 0.4796], ["Si", 0.5, 0.1667, 0.4796], ["Si", 0.6667, 0.5, 0.4796], ["Si", 0.8333, 0.8333, 0.4796], ["Si", 0.6667, 1.0, 0.4796], ["Si", 0.8333, 0.3333, 0.4796], ["Si", 0.0, 0.6667, 0.4796], ["Si", 0.0, 0.1667, 0.4796], ["C", 0.1667, 0.6667, 0.4661], ["C", 0.3333, 0.0, 0.4661], ["C", 0.1667, 0.1667, 0.4661], ["C", 0.3333, 0.5, 0.4661], ["C", 0.5, 0.8333, 0.4661], ["C", 0.5, 0.3333, 0.4661], ["C", 0.6667, 0.6667, 0.4661], ["C", 0.8333, 0.0, 0.4661], ["C", 0.6667, 0.1667, 0.4661], ["C", 0.8333, 0.5, 0.4661], ["C", 0.0, 0.8333, 0.4661], ["C", 0.0, 0.3333, 0.4661], ["Si", 0.1667, 0.6667, 0.4256], ["Si", 0.3333, 0.0, 0.4256], ["Si", 0.1667, 0.1667, 0.4256], ["Si", 0.3333, 0.5, 0.4256], ["Si", 0.5, 0.8333, 0.4256], ["Si", 0.5, 0.3333, 0.4256], ["Si", 0.6667, 0.6667, 0.4256], ["Si", 0.8333, 0.0, 0.4256], ["Si", 0.6667, 0.1667, 0.4256], ["Si", 0.8333, 0.5, 0.4256], ["Si", 0.0, 0.8333, 0.4256], ["Si", 0.0, 0.3333, 0.4256], ["C", 1.0, 0.5, 0.4122], ["C", 0.1667, 0.8333, 0.4122], ["C", 0.0, 0.0, 0.4122], ["C", 0.1667, 0.3333, 0.4122], ["C", 0.3333, 0.6667, 0.4122], ["C", 0.3333, 0.1667, 0.4122], ["C", 0.5, 0.5, 0.4122], ["C", 0.6667, 0.8333, 0.4122], ["C", 0.5, 1.0, 0.4122], ["C", 0.6667, 0.3333, 0.4122], ["C", 0.8333, 0.6667, 0.4122], ["C", 0.8333, 0.1667, 0.4122], ["Si", 1.0, 0.5, 0.3716], ["Si", 0.1667, 0.8333, 0.3716], ["Si", 0.0, 0.0, 0.3716], ["Si", 0.1667, 0.3333, 0.3716], ["Si", 0.3333, 0.6667, 0.3716], ["Si", 0.3333, 0.1667, 0.3716], ["Si", 0.5, 0.5, 0.3716], ["Si", 0.6667, 0.8333, 0.3716], ["Si", 0.5, 1.0, 0.3716], ["Si", 0.6667, 0.3333, 0.3716], ["Si", 0.8333, 0.6667, 0.3716], ["Si", 0.8333, 0.1667, 0.3716], ["C", 0.1667, 0.6667, 0.3581], ["C", 0.3333, 0.0, 0.3581], ["C", 0.1667, 0.1667, 0.3581], ["C", 0.3333, 0.5, 0.3581], ["C", 0.5, 0.8333, 0.3581], ["C", 0.5, 0.3333, 0.3581], ["C", 0.6667, 0.6667, 0.3581], ["C", 0.8333, 0.0, 0.3581], ["C", 0.6667, 0.1667, 0.3581], ["C", 0.8333, 0.5, 0.3581], ["C", 0.0, 0.8333, 0.3581], ["C", 0.0, 0.3333, 0.3581], ["H", 0.1667, 0.6667, 0.3352], ["H", 0.3333, 0.0, 0.3352], ["H", 0.1667, 0.1667, 0.3352], ["H", 0.3333, 0.5, 0.3352], ["H", 0.5, 0.8333, 0.3352], ["H", 0.5, 0.3333, 0.3352], ["H", 0.6667, 0.6667, 0.3352], ["H", 0.8333, 0.0, 0.3352], ["H", 0.6667, 0.1667, 0.3352], ["H", 0.8333, 0.5, 0.3352], ["H", 0.0, 0.8333, 0.3352], ["H", 0.0, 0.3333, 0.3352], ["Si", 0.0063, 0.4975, 0.9992], ["Si", 0.1635, 0.8352, 0.0005], ["Si", 0.0042, 0.9961, 0.9986], ["Si", 0.1646, 0.334, 0.0002], ["Si", 0.3364, 0.6732, 0.0009], ["Si", 0.3382, 0.17, 0.9981], ["Si", 0.5034, 0.5087, 0.0008], ["Si", 0.6656, 0.8306, 0.0011], ["Si", 0.4952, 0.9926, 0.0004], ["Si", 0.6724, 0.3298, 0.9997], ["Si", 0.8316, 0.6628, 0.999], ["Si", 0.831, 0.1663, 0.0004], ["C", 0.1672, 0.6689, 0.013], ["C", 0.3331, 0.0017, 0.0131], ["C", 0.1694, 0.1675, 0.0117], ["C", 0.3329, 0.5019, 0.0132], ["C", 0.5023, 0.8337, 0.0151], ["C", 0.5052, 0.3377, 0.0112], ["C", 0.6698, 0.668, 0.0147], ["C", 0.8364, 0.9999, 0.0112], ["C", 0.6626, 0.1612, 0.0138], ["C", 0.8376, 0.4981, 0.0123], ["C", 0.9969, 0.8302, 0.0139], ["C", 0.9983, 0.3303, 0.0143], ["Si", 0.1664, 0.667, 0.0537], ["Si", 0.3332, 0.0005, 0.0537], ["Si", 0.1671, 0.1664, 0.0532], ["Si", 0.3332, 0.5006, 0.0539], ["Si", 0.5003, 0.8333, 0.0546], ["Si", 0.5011, 0.3341, 0.0532], ["Si", 0.6675, 0.667, 0.0543], ["Si", 0.8343, 0.9999, 0.0533], ["Si", 0.6655, 0.1653, 0.0541], ["Si", 0.8345, 0.4997, 0.0533], ["Si", 0.9989, 0.8325, 0.0539], ["Si", 0.9993, 0.3327, 0.0541], ["C", 0.1667, 0.5, 0.0674], ["C", 0.3333, 0.8333, 0.0674], ["C", 0.1667, 1.0, 0.0674], ["C", 0.3333, 0.3333, 0.0674], ["C", 0.5, 0.6667, 0.0674], ["C", 0.5, 0.1667, 0.0674], ["C", 0.6667, 0.5, 0.0674], ["C", 0.8333, 0.8333, 0.0674], ["C", 0.6667, 1.0, 0.0674], ["C", 0.8333, 0.3333, 0.0674], ["C", 0.0, 0.6667, 0.0674], ["C", 0.0, 0.1667, 0.0674], ["Si", 0.1667, 0.5, 0.108], ["Si", 0.3333, 0.8333, 0.108], ["Si", 0.1667, 1.0, 0.108], ["Si", 0.3333, 0.3333, 0.108], ["Si", 0.5, 0.6667, 0.108], ["Si", 0.5, 0.1667, 0.108], ["Si", 0.6667, 0.5, 0.108], ["Si", 0.8333, 0.8333, 0.108], ["Si", 0.6667, 1.0, 0.108], ["Si", 0.8333, 0.3333, 0.108], ["Si", 0.0, 0.6667, 0.108], ["Si", 0.0, 0.1667, 0.108], ["C", 0.1667, 0.6667, 0.1215], ["C", 0.3333, 0.0, 0.1215], ["C", 0.1667, 0.1667, 0.1215], ["C", 0.3333, 0.5, 0.1215], ["C", 0.5, 0.8333, 0.1215], ["C", 0.5, 0.3333, 0.1215], ["C", 0.6667, 0.6667, 0.1215], ["C", 0.8333, 0.0, 0.1215], ["C", 0.6667, 0.1667, 0.1215], ["C", 0.8333, 0.5, 0.1215], ["C", 0.0, 0.8333, 0.1215], ["C", 0.0, 0.3333, 0.1215], ["Si", 0.1667, 0.6667, 0.162], ["Si", 0.3333, 0.0, 0.162], ["Si", 0.1667, 0.1667, 0.162], ["Si", 0.3333, 0.5, 0.162], ["Si", 0.5, 0.8333, 0.162], ["Si", 0.5, 0.3333, 0.162], ["Si", 0.6667, 0.6667, 0.162], ["Si", 0.8333, 0.0, 0.162], ["Si", 0.6667, 0.1667, 0.162], ["Si", 0.8333, 0.5, 0.162], ["Si", 0.0, 0.8333, 0.162], ["Si", 0.0, 0.3333, 0.162], ["C", 1.0, 0.5, 0.1753], ["C", 0.1667, 0.8333, 0.1753], ["C", 0.0, 0.0, 0.1753], ["C", 0.1667, 0.3333, 0.1753], ["C", 0.3333, 0.6667, 0.1753], ["C", 0.3333, 0.1667, 0.1753], ["C", 0.5, 0.5, 0.1753], ["C", 0.6667, 0.8333, 0.1753], ["C", 0.5, 1.0, 0.1753], ["C", 0.6667, 0.3333, 0.1753], ["C", 0.8333, 0.6667, 0.1753], ["C", 0.8333, 0.1667, 0.1753], ["Si", 1.0, 0.5, 0.2159], ["Si", 0.1667, 0.8333, 0.2159], ["Si", 0.0, 0.0, 0.2159], ["Si", 0.1667, 0.3333, 0.2159], ["Si", 0.3333, 0.6667, 0.2159], ["Si", 0.3333, 0.1667, 0.2159], ["Si", 0.5, 0.5, 0.2159], ["Si", 0.6667, 0.8333, 0.2159], ["Si", 0.5, 1.0, 0.2159], ["Si", 0.6667, 0.3333, 0.2159], ["Si", 0.8333, 0.6667, 0.2159], ["Si", 0.8333, 0.1667, 0.2159], ["C", 0.1667, 0.6667, 0.2295], ["C", 0.3333, 0.0, 0.2295], ["C", 0.1667, 0.1667, 0.2295], ["C", 0.3333, 0.5, 0.2295], ["C", 0.5, 0.8333, 0.2295], ["C", 0.5, 0.3333, 0.2295], ["C", 0.6667, 0.6667, 0.2295], ["C", 0.8333, 0.0, 0.2295], ["C", 0.6667, 0.1667, 0.2295], ["C", 0.8333, 0.5, 0.2295], ["C", 0.0, 0.8333, 0.2295], ["C", 0.0, 0.3333, 0.2295], ["H", 0.1667, 0.6667, 0.2524], ["H", 0.3333, 0.0, 0.2524], ["H", 0.1667, 0.1667, 0.2524], ["H", 0.3333, 0.5, 0.2524], ["H", 0.5, 0.8333, 0.2524], ["H", 0.5, 0.3333, 0.2524], ["H", 0.6667, 0.6667, 0.2524], ["H", 0.8333, 0.0, 0.2524], ["H", 0.6667, 0.1667, 0.2524], ["H", 0.8333, 0.5, 0.2524], ["H", 0.0, 0.8333, 0.2524], ["H", 0.0, 0.3333, 0.2524], ["O", 0.1521, 0.828, 0.6233], ["O", 0.6287, 0.4711, 0.6683], ["O", 0.1407, 0.3188, 0.7573], ["O", 0.8867, 0.2088, 0.8639], ["O", 0.7252, 0.2966, 0.874], ["Dy", 0.2325, 0.6929, 0.8053], ["B", 0.5908, 0.9386, 0.8351], ["B", 0.4334, 0.3941, 0.8647], ["O", 0.3311, 0.4556, 0.6651], ["O", 0.6631, 0.0922, 0.6731], ["O", 0.9917, 0.0525, 0.8762], ["O", 0.5487, 0.6701, 0.9233], ["B", 0.1878, 0.9862, 0.7997], ["B", 0.4105, 0.2075, 0.9362], ["O", 0.2392, 0.4862, 0.7894], ["Dy", 0.8246, 0.5408, 0.8234], ["O", 0.808, 0.3115, 0.8275], ["B", 0.2799, 0.4397, 0.762], ["O", 0.6754, 0.5306, 0.7943], ["O", 0.7977, 0.8106, 0.6647], ["O", 0.0605, 0.6943, 0.8405], ["O", 0.4224, 0.4987, 0.8735], ["O", 0.4603, 0.4797, 0.6225], ["Dy", 0.6777, 0.551, 0.9289], ["O", 0.839, 0.9534, 0.7075], ["O", 0.1627, 0.0428, 0.7752], ["O", 0.3773, 0.0962, 0.9168], ["O", 0.3441, 0.1708, 0.9631], ["O", 0.1196, 0.9318, 0.921], ["O", 0.5137, 0.5478, 0.9659], ["B", 0.0194, 0.6089, 0.7615], ["B", 0.9119, 0.5739, 0.8956], ["B", 0.3277, 0.4288, 0.6362], ["B", 0.697, 0.6525, 0.7814], ["O", 0.2852, 0.5759, 0.701], ["B", 0.8494, 0.9409, 0.6789], ["O", 0.9798, 0.574, 0.7899], ["O", 0.8177, 0.651, 0.9646], ["B", 0.7044, 0.9064, 0.7197], ["O", 0.7593, 0.691, 0.7547], ["O", 0.159, 0.4687, 0.9234], ["B", 0.4322, 0.8424, 0.6368], ["O", 0.6882, 0.3103, 0.9645], ["B", 0.4034, 0.8341, 0.95], ["Dy", 0.3354, 0.6219, 0.9], ["O", 0.9137, 0.0696, 0.6636], ["B", 0.9238, 0.0765, 0.6346], ["O", 0.867, 0.669, 0.8902], ["B", 0.5901, 0.1499, 0.7806], ["O", 0.2315, 0.628, 0.8552], ["O", 0.7429, 0.2107, 0.7806], ["B", 0.9335, 0.1247, 0.8699], ["B", 0.2174, 0.4688, 0.6813], ["O", 0.1978, 0.3537, 0.622], ["B", 0.1158, 0.4357, 0.9505], ["O", 0.4442, 0.854, 0.666], ["B", 0.2526, 0.9849, 0.9067], ["Dy", 0.4895, 0.5599, 0.7058], ["O", 0.0337, 0.5777, 0.8855], ["B", 0.5414, 0.9824, 0.6816], ["O", 0.4588, 0.2317, 0.6612], ["O", 0.1856, 0.0074, 0.8277], ["O", 0.4821, 0.968, 0.7099], ["O", 0.4765, 0.9648, 0.9654], ["B", 0.1122, 0.6356, 0.8606], ["O", 0.9838, 0.3042, 0.7983], ["O", 0.3616, 0.7079, 0.6234], ["B", 0.7676, 0.7749, 0.6362], ["B", 0.1988, 0.9499, 0.7601], ["O", 0.9904, 0.0145, 0.6207], ["B", 0.5706, 0.021, 0.7345], ["O", 0.8255, 0.7647, 0.8337], ["O", 0.6876, 0.0034, 0.737], ["O", 0.9235, 0.6057, 0.7408], ["O", 0.6469, 0.3438, 0.6257], ["O", 0.8637, 0.1515, 0.6216], ["B", 0.7536, 0.3133, 0.9027], ["O", 0.6702, 0.7521, 0.7955], ["O", 0.0234, 0.9802, 0.9636], ["B", 0.8043, 0.6183, 0.7372], ["O", 0.6924, 0.8938, 0.8363], ["B", 0.7597, 0.2176, 0.8533], ["O", 0.2464, 0.9403, 0.879], ["O", 0.644, 0.812, 0.966], ["O", 0.8199, 0.4555, 0.9127], ["O", 0.8094, 0.425, 0.6878], ["O", 0.9625, 0.4542, 0.6238], ["B", 0.7301, 0.4855, 0.6893], ["B", 0.5572, 0.6832, 0.9522], ["Dy", 0.8714, 0.3034, 0.661], ["O", 0.4512, 0.2938, 0.855], ["O", 0.0801, 0.3794, 0.6771], ["O", 0.7247, 0.2081, 0.9218], ["O", 0.0311, 0.4857, 0.9645], ["B", 0.7418, 0.2304, 0.9512], ["O", 0.7176, 0.5621, 0.7129], ["B", 0.0986, 0.9218, 0.9506], ["O", 0.3511, 0.7006, 0.9659], ["Dy", 0.4184, 0.0787, 0.8434], ["O", 0.2249, 0.8863, 0.7872], ["O", 0.525, 0.0779, 0.7553], ["Dy", 0.2425, 0.7629, 0.7097], ["B", 0.1719, 0.8509, 0.6526], ["O", 0.6866, 0.8255, 0.6218], ["O", 0.5015, 0.3406, 0.9269], ["O", 0.5908, 0.778, 0.7131], ["B", 0.1038, 0.3594, 0.7822], ["O", 0.1546, 0.8488, 0.9653], ["O", 0.4849, 0.9704, 0.6218], ["B", 0.3438, 0.1192, 0.6475], ["O", 0.3103, 0.1466, 0.621], ["O", 0.1575, 0.6489, 0.7543], ["B", 0.7284, 0.8004, 0.822], ["O", 0.2644, 0.9942, 0.6619], ["Dy", 0.0217, 0.8699, 0.8639], ["B", 0.5768, 0.3504, 0.6502], ["O", 0.1558, 0.3477, 0.9655], ["O", 0.4024, 0.4921, 0.7487], ["O", 0.8157, 0.6918, 0.6231], ["O", 0.3842, 0.8218, 0.9219], ["O", 0.4525, 0.8712, 0.8255], ["O", 0.1214, 0.7469, 0.6721], ["O", 0.6346, 0.0752, 0.8482], ["B", 0.843, 0.273, 0.8012], ["O", 0.8135, 0.1731, 0.9653], ["O", 0.2027, 0.916, 0.734], ["O", 0.5141, 0.1588, 0.8022]]}, "definitions": "The barrier for holes is the channel's valence edge less the insulator's, and that for electrons is the insulator's conduction edge less the channel's. By our own rule, the glass's valence edge passes over one filled level for every 20 anions, which in oxides usually puts it 0.2 to 0.7 eV under the highest, and with nitrogen can put it further. Its conduction edge passes over up to as many empty levels that are spread over fewer than ten atoms.", "run_times": ["r²SCAN and HSE06 on the channel's crystal in our DFT code (8 atoms): 8 s on 16 vCPUs (Intel Xeon).", "melt, quench and vibrations of the glass with PET-MAD, 6 runs (125 atoms): 2,394 to 2,657 s each on 4 vCPUs (AMD EPYC).", "r²SCAN relaxation of the glass in our DFT code, 6 runs (125 atoms): 428 to 557 s each on 16 vCPUs (AMD EPYC, Intel Xeon).", "levels of the glass in our DFT code, once with HSE06 and twice with dielectric-dependent PBE0, 6 runs (125 atoms): 253 to 632 s each on 16 vCPUs (AMD EPYC, Intel Xeon).", "melt and quench of the insulator on the channel with PET-MAD, 10 runs (295 atoms): 1,075 to 2,042 s each on 16 vCPUs (AMD EPYC, Intel Xeon).", "r²SCAN relaxation of the stack in our DFT code, 10 runs (391 atoms): 254 to 559 s each on 16 vCPUs (AMD EPYC, Intel Xeon)."]}